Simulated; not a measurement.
{"formula": "CaCu2Ga", "space_group": "R-3m", "property": "orbital make-up of the electronic states", "method": {"name": "r²SCAN, with Löwdin's projections of the states", "program": "our DFT code", "known_error": "In our tests on 61 crystals, our DFT code and VASP agreed within 0.05 eV on a centre and 1 point on a share nine times in ten, but another choice of orbitals often changes a share by 10 to 60% of itself, and typically moves a centre by 0.1 eV, or by 0.3 for an early metal's d and 0.7 for a metal's p."}, "notes": ["Our DFT code projects the states on free atoms' orbitals, made orthogonal by Löwdin's method, and our own script averages over energy, so counts and shares are approximate.", "A shell's centre is the mean energy of the middle 80% of its filled states, over all its element's atoms, and its marks are the means around their 10% and 90% points. Its count includes its share of the bonds, so a formally empty shell has one too.", "Energies are from the Fermi level, and states are counted down to −12 eV, or −17 for Ga 4s and Ga 4p. A shell may have gaps between its marks, so its centre is a mean and needn't be a level. Weight in a distant band can pull a mark far out, and the centre too.", "Densities of states are of both spins, and are converged to about 5%, except beside narrow peaks and in dips. Those at the Fermi level are averaged over about 0.1 eV, so beside a steep edge they take in its tail.", "The rest of the states lies in shells that aren't named, such as most elements' outer s, or in no orbital, as between the atoms. Most metals' empty p shells aren't projected on, so their neighbours' counts and shares take in part of that weight.", "The empty d shell of Ca is projected on for the shares, and not for the counts.", "The d shell of Ca is wide enough to take in part of the neighbours' states, so its weight at the Fermi level can be too high."], "structure": {"cell": {"a": 4.195, "c": 14.89}, "sites": [["Ca", "3a", 0, 0, 0], ["Cu", "6c", 0, 0, 0.1917], ["Ga", "3b", 0, 0, 0.5]], "relaxed_in": "r²SCAN", "starting_structure": "a calculated one from the Alexandria database"}, "values": {"filled_shells": {"Cu 3d": {"electrons_per_atom": 9.8, "centre_eV": -3.32, "lower_mark_eV": -4.2, "upper_mark_eV": -2.5}, "Ga 4s": {"electrons_per_atom": 1.4, "centre_eV": -6.85, "lower_mark_eV": -8.7, "upper_mark_eV": -2.0}, "Ga 4p": {"electrons_per_atom": 3.3, "centre_eV": -2.64, "lower_mark_eV": -5.4, "upper_mark_eV": -0.4}}, "states_at_the_fermi_level_per_eV_per_atom": 0.38, "mean_states_per_eV_per_atom_in_ranges_from_the_fermi_level": {"−1.5 to 0 eV": 0.42, "−0.3 to 0 eV": 0.39, "0 to 0.3 eV": 0.39, "0 to 1.5 eV": 0.44}, "shares_at_the_fermi_level_percent": {"Ga 4p": 43, "Ca 3d": 21, "Cu 3d": 15, "Ga 4s": 2, "the rest": 19}, "states_at_the_fermi_level_per_eV_per_atom_of_its_element": {"Ca 3d": 0.32, "Cu 3d": 0.11, "Ga 4s": 0.035, "Ga 4p": 0.66}}, "ground_state": {"method": "r²SCAN", "program": "our DFT code", "energy_above_hull_meV_per_atom": 13, "magnetic_order": "none"}, "notes_on_the_results": {"notes": ["Within 1.5 eV of the Fermi level the density of states, per eV and atom and averaged over about 0.1 eV, is highest (0.64) at +1.35 eV. Within 1.5 eV of the Fermi level it is lowest (0.26) at +0.50 eV."]}, "run_times": {"this_property": ["Our DFT code, r²SCAN single point with density of states, 2 runs (4 atoms, 10×10×10 k-mesh, 19×19×19 k-mesh for the density of states): 12 to 13 s each on 16 vCPUs (AMD EPYC).", "Of these, the runs added for the analysis of the shells (methods run: r²SCAN) used 3.5 vCPU-minutes.", "Of these, the runs added for the analysis of the Fermi level (methods run: r²SCAN) used 3.2 vCPU-minutes.", "A calculation may also rest on runs that weren't added for it."]}}